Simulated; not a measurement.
{"formula": "Ti3VO8", "space_group": "C222", "property": "dielectric response", "method": {"name": "r²SCAN+U (U = 1.4 eV on Ti and 1 eV on V) finite displacements for the vibrations and the Born charges, by forces and Berry phases, and HSE06 perturbation theory for the electronic permittivity, at 0 K, in its magnetic order", "program": "dft", "known_error": "In our tests of this method on magnetic insulators in which HSE06 gave a value, most of them with a U, the electronic permittivity was typically 5% from the measured one (12 crystals, whose mean errors reached 10%), and the static one typically 7% (15, many measured at room temperature, whose mean errors reached 21%)."}, "notes": ["Perturbation theory here doesn't take r²SCAN with spin, so the electronic permittivity is HSE06's, on the same structure.", "The indices and the reflectance, at normal incidence, hold well below the gap and above the vibrations, and the polarisability is by Clausius and Mossotti's relation. A single permittivity is a mean over directions, and the single index and the reflectance follow from the mean electronic permittivity. The principal indices are listed lowest first, and the birefringence is their spread.", "Tensors have x along a and y in the plane of a and b, and a Born tensor is that of the atom at its site's listed position, with a row for each direction of the field. An element's sites are numbered in the structure's order.", "The listed frequencies are harmonic, at Γ and transverse, with each degenerate set given once, and a negative one is imaginary. Stability away from Γ wasn't calculated.", "The remaining notes are on the crystal's structure and ground state.", "r²SCAN+U can choose the wrong magnetic order, or give one to a crystal that really has none.", "A U can give moments to a compound with one d electron that really has none, as it does the metal SrVO₃, and VO₂, whose ions really pair."], "caution": "Some of these results are doubtful; see the notes after them.", "values": {"static_permittivity": null, "electronic_permittivity": 5.21, "ionic_permittivity": null, "refractive_index": 2.28, "principal_refractive_indices": [2.112, 2.313, 2.413], "birefringence": 0.301, "reflectance_below_the_gap": 0.153, "electronic_polarisability_Å3_per_formula_unit": 19.2, "static_permittivity_tensor": null, "electronic_permittivity_tensor": [[4.46, 0, 0], [0, 5.35, 0], [0, 0, 5.82]], "born_charges_e": [{"site": "Ti1", "mean": 4.71, "tensor": [[2.67, 0, 0], [0, 4.61, 0], [0, 0, 6.86]]}, {"site": "Ti2", "mean": 6.22, "tensor": [[6.12, 3.35, 0], [2.69, 6.07, 0], [0, 0, 6.47]]}, {"site": "V", "mean": 4.48, "tensor": [[2.73, 0, 0], [0, 5.51, 0], [0, 0, 5.22]]}, {"site": "O1", "mean": -2.89, "tensor": [[-2.88, 0, 1.98], [0, -2.58, 0], [1.86, 0, -3.22]]}, {"site": "O2", "mean": -2.86, "tensor": [[-2.4, 0, -1.51], [0, -3.16, 0], [-1.6, 0, -3.03]]}, {"site": "O3", "mean": -2.53, "tensor": [[-1.77, -0.89, -0.01], [-0.86, -2.7, 0.12], [-0.16, -0.08, -3.13]]}], "infrared_active_frequencies_cm-1": [-18, 60, 123, 129, 152, 191, 263, 263, 293, 333, 352, 355, 370, 371, 412, 416, 466, 490, 512, 528, 533, 534, 546, 568, 600, 607, 789], "permittivity_that_each_adds": null, "other_optical_frequencies_cm-1": [323, 454, 485, 576, 639, 648], "highest_polar_longitudinal_frequency_cm-1": 822}, "structure": {"cell": {"a": 5.329, "b": 9.01, "c": 5.727}, "sites": [["Ti", "2a", 0, 0, 0], ["Ti", "4k", 0.25, 0.25, 0.7541], ["V", "2d", 0, 0, 0.5], ["O", "4g", 0, 0.2217, 0], ["O", "4h", 0, 0.2113, 0.5], ["O", "8l", 0.2388, 0.0347, 0.7508]], "relaxed_in": "r²SCAN+U (U = 1.4 eV on Ti and 1 eV on V)", "starting_structure": "a calculated one from the Alexandria database"}, "ground_state": {"method": "r²SCAN+U", "program": "dft", "energy_above_hull_meV_per_atom": 109, "magnetic_order": "ferromagnetic", "kind_of_order_is_decided_in_this_method": false}, "notes_on_the_results": {"notes": ["The static permittivity is too unsure to count as a result. A polar vibration, at 18i cm⁻¹, is too near zero to tell whether the crystal would distort, since for such a vibration a real frequency under 25 cm⁻¹ can't be told from an imaginary one. From the electrons and the real vibrations alone, the static permittivity would be 57.0 along a, 44.3 along b and 240 along c, with a mean of 114.", "The lowest optical vibration's kinetic energy is 73% Ti and 20% V, and the highest one's 96% O.", "By site, the lowest vibration's kinetic energy is 67% Ti2 and 20% V.", "Where the gap without exact exchange is narrow or closed, as it is here, HSE06's electronic permittivity can be far off.", "For comparison, the crystal was relaxed again and calculated wholly in PBEsol, with a U of 2.4 eV on V. Its volume there is 1.5% smaller. That gives a mean electronic permittivity of 6.61 and no firm static one, with the lowest vibration at 53i cm⁻¹. That relaxation, and any run in PBEsol with phonons or Berry phases, count in this record's times, but not in its values.", "The remaining notes are on the crystal's structure and ground state.", "The magnetic order is undecided, since the lowest states are too close to rank with confidence.", "The gap depends on the order: in r²SCAN+U and on the same k-points, another state, with opposed spins and no net moment, has a gap that is 0.09 eV wider."]}, "run_times": {"this_property": ["r²SCAN+U finite-difference Γ-point phonons with their ground state, 2 runs (12 atoms, spin-polarised): 7.3 min (180 k-points) and 24 min (700 k-points) on 16 vCPUs (AMD EPYC).", "r²SCAN+U single point with Berry-phase polarisation, 22 runs (12 atoms, 7×7×7 k-mesh, spin-polarised): 31 s to 1.9 min each on 16 vCPUs (AMD EPYC), summing to 26 min.", "HSE06 single point (12 atoms, 60 k-points, spin-polarised): 1.9 min on 16 vCPUs (AMD EPYC).", "HSE06 DFPT permittivity and Born charges with their ground state (12 atoms, 60 k-points, spin-polarised): 12 min on 32 vCPUs (AMD EPYC).", "PBEsol+U single point, 5 runs (12 atoms, spin-polarised): from 9 s (48 k-points, light settings) to 32 s (7×7×7 k-mesh) on 4 vCPUs (AMD EPYC), summing to 75 s.", "PBEsol+U search for the lowest filling of the orbitals, 2 runs (12 atoms, 3×3×3 k-mesh, spin-polarised, light settings): 6 to 24 s each on 4 vCPUs (AMD EPYC).", "PBEsol+U relaxation (12 atoms, 60 k-points, spin-polarised, 6 steps): 19 s on 4 vCPUs (AMD EPYC).", "PBEsol+U single point with band energies (12 atoms, 7×7×7 k-mesh, bands at 79 k-points, spin-polarised): 15 s on 16 vCPUs (AMD EPYC).", "PBEsol+U single point with band energies, 2 runs (12 atoms, 7×7×7 k-mesh, spin-polarised): 27 s (bands at 5 k-points) and 28 s (bands at 16 k-points) on 4 vCPUs (AMD EPYC).", "PBEsol+U DFPT Γ-point phonons, permittivity and Born charges with their ground state (12 atoms, 180 k-points, 360-point k-mesh for the field's response in a reduced basis, 10×10×10 k-mesh for the sum of the electric susceptibility, spin-polarised): 6.7 min on 16 vCPUs (AMD EPYC).", "Together these used 24 vCPU-hours."]}}